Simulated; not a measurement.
{"title": "Selective deposition: binding and first reactions of Et₂S₂ [diethyl disulfide] on bare Cu(111)", "notation": "A star marks what is bound to the surface.", "series": [{"series": "Selective deposition: Et₂S₂ [diethyl disulfide] on each surface", "what_changes": "the surface"}, {"series": "Selective deposition: each inhibitor on bare Cu(111)", "what_changes": "the inhibitor"}], "method": {"slab": "The slab was cut from the bulk crystal, with 4 atomic layers. The lowest 2 are held at the bulk's places. For this record DFT relaxed all but the 32 held atoms of the slab's 64 (Cu₆₄), in a periodic cell of 10.07 by 10.07 Å at 120° (0.88 nm²) that is 27.5 Å high.", "dft": "Plane-wave PAW DFT, with a cutoff of 510 eV (around which the plane waves fade out), a 4×4 mesh of k-points shifted from Γ by 0.5 and 0.5 of a step, Gaussian smearing of 0.2 eV and a dipole correction. Each gas is one molecule in a box, at the same cutoff. Structures were converged on r²SCAN+rVV10's own forces, to 0.03 eV/Å unless a doubt says otherwise, by our optimiser, in which a learned potential only chooses the next point. Each energy is then a single point with a search for lower electronic states, magnetic ones included. The values in optB88-vdW, rev-vdW-DF2 and RPBE are such single points on r²SCAN+rVV10's structures, and not those methods' own minima or saddles. RPBE has no dispersion term, so can put a state that dispersion binds, as it does a large adsorbed molecule, far too high.", "search_for_poses": "Poses of the whole molecule were proposed by the learned potential PET-MAD-S 1.6.0 and another learned potential, from 240 starts and by brief heating. DFT relaxed 7 of the lowest. The bound state is the lowest that stayed whole, of those and of the reactions' own starts, and a lower one may exist.", "search_for_reactions": "The sorts of reaction were chosen by rule, from the molecule's groups and the face's sites. Each was searched with the potential PET-MAD (PET-MAD-S 1.6, learned from r²SCAN without spin), with D3(BJ) added, from many docked starts at a few sites of each kind and from the lowest poses, by climbing from half-made bonds and by driving them. DFT followed the likeliest paths of the likeliest sorts, going by their tops and by how firmly their products are held. A product is its own path's, and a lower one may lie at another site. A saddle has a negative curvature in DFT, and was followed down on both sides. No barrier was searched for between the gas, the bound state and a path's own start. A lower path, or another reaction altogether, may exist.", "warnings": "The optimiser's points go through the program's interface for dynamics, which can warn of a trajectory's energy whenever the search jumps to an unrelated structure. A real change of electronic state at a given structure shows against its single point, and is then listed as a doubt.", "states": "All of these are r²SCAN+rVV10's, unless a key names another method. An atom's number is its place in the cell, and a bonded neighbour is any atom within about 1.3 times the sum of the covalent radii, which at a saddle can be a mere contact. Energies count from the surface before the step, with any arriving gas far away. An imaginary wavenumber is from DFT's curvature along a direction that the optimiser's model gave, so its size is a lower limit. Where a molecule has no bound empty level, its LUMO is a state of its box. A d band's centre is taken from 10 eV below the Fermi level to 5 eV above. The dipole is the whole cell's, and is positive where its positive end is on top. Lists of vibrations hold the other atoms still, and so can give a smaller imaginary one. Positions are those of the molecule and the atoms that hold it, with the vacuum along +z."}, "known_errors": ["This method's transition states missed our check against measurements: r²SCAN+rVV10 put 18 of 19, mostly of small molecules on silicon and metals, lower against the gas than experiments do, and was off by 0.38 eV on average (76% of their mean size, or 3.7 decades in a rate at 250 °C), and rev-vdW-DF2 by 0.30 eV (59%). A second check judged r²SCAN+rVV10's mean errors by pass marks that we fixed beforehand. Its measurements are mostly of small molecules, and its desorptions mostly of weakly bound ones, near 200 K. The 55 free-energy barriers to desorption from metals were 22% off, mostly too high, which passes, but is no better than guessing one value for all (rev-vdW-DF2 was 30% off, mostly too low, and misses). Without Au and Ag r²SCAN+rVV10's error is 32%, which would miss. The 31 on bare oxides and graphite were 18% off, which passes (rev-vdW-DF2 was 29% off, and misses). The 20 prefactors of desorption were 1.5 decades off, mostly too high, which only just passes, but is no better than guessing one value for all. The 16 free-energy barriers to a first reaction on metals were 26% off, mostly too low, which misses (rev-vdW-DF2 was 26% off, mostly too low, and misses). The 14 free-energy barriers to a layer's decomposition on metals were 51% off, mostly too high, which misses, and is no better than guessing one value for all (rev-vdW-DF2 was 50% off, and misses). The worst was four times too high, in a perfect layer that left its fragments no free site, and 3 more layers gave no value. The 10 chances that a precursor reacts at a collision were 4.2 decades off, too high in 8, which misses, and is no better than guessing one value for all (rev-vdW-DF2 was 4.0 decades off, too high in 8, and misses). About half of those references are our estimates from the dose that saturates a face, whereas the calculation is for its best site. The 12 chances that H₂ or CH₄ reacts at a collision with a metal were 1.6 decades off, too high in 12, which passes (rev-vdW-DF2 was 1.0 decades off, too high in 10, and passes). The 43 full layers' densities were 27% off, which misses. On metals the outcome was right for 42 of 43 molecules that react on heating, and 18 of 27 that leave whole, which misses. Another 5 of its slowest cases hadn't ended. No rate was checked for a precursor of Mo, Ru or Hf, on a native oxide, or for any precursor on a layer.", "In r²SCAN+rVV10, 39 bound states moved by 0.02 eV on average (1% of the binding), and by 0.2 eV at most. The tops of 34 fastest reactions moved by 0.11 eV (11% of the barrier): four were lower by 0.1 to 0.5 eV, and three were higher, the worst by 0.8 and 1.2 eV. Once a slower reaction's top fell by 0.5 eV, which made it the fastest. Both searches share their potentials and their rules for sites, so they can miss the same path.", "Outside the rates, energies are electronic ones, extrapolated to no smearing, with no zero-point, thermal or entropy terms and no spin–orbit coupling. They hold for this slab and coverage, and the slab's size wasn't varied for this case.", "The face is one ideal slab, without steps, defects or impurities other than any that its description names, and it carries one such molecule in each cell.", "These are calculated steps on ideal slabs, and no forecast of whether or where a film grows, even where the methods agree. A rule that we built on such steps called 22 of 50 published cases of selective deposition rightly (44%), where always saying “no selectivity” gets 25."], "doubts": ["Some of these results are doubtful; see the notes after them."], "binding": {"value": {"quantity": "adsorption energy, which is negative where it binds. With its sign turned it's the barrier to desorption, if none lies in the way of adsorption", "eV": {"r²SCAN+rVV10": -1.44, "optB88-vdW": -1.2, "rev-vdW-DF2": -1.13, "RPBE": 0.29}, "agreement": "The slab's 3 methods with dispersion agree on the sign, and span 0.31 eV, or 22% of r²SCAN+rVV10's value. RPBE, without dispersion, has the opposite sign to r²SCAN+rVV10."}, "relaxed_poses_above_the_lowest_in_r²SCAN+rVV10_eV": "0.00 (it reacted), 0.01 (it reacted), 0.06 (it reacted), 1.47, 1.51, 1.54, 1.54. These are the relaxations' own energies, before any search for a lower magnetic state.", "held_by": "2 bonds between its S and the face's Cu", "shortest_distances_Å": {"its S to the face's Cu": 2.32}, "states": {"the surface alone": {"bonded_neighbours_Å": {"Cu51": "9 Cu at 2.50 to 2.52", "Cu52": "9 Cu at 2.50 to 2.52"}, "bader_charges_e": {"Cu51": -0.03, "Cu52": -0.03}, "work_function_eV": 4.93, "d_band_centres_from_the_fermi_level_eV": {"Cu51": -2.64, "Cu52": -2.64}, "dipole_e_Å": 0.0}, "the free molecule": {"bonded_neighbours_Å": {"S67": "C66 1.83, S68 2.03", "S68": "C69 1.83, S67 2.03"}, "bader_charges_e": {"S67": -0.04, "S68": -0.04}, "homo_lumo_gap_eV": {"r²SCAN+rVV10": 4.8}}, "the bound molecule": {"bonded_neighbours_Å": {"Cu51": "S67 2.33, 9 Cu at 2.50 to 2.61", "Cu52": "S68 2.32, 9 Cu at 2.50 to 2.61", "S67": "C66 1.84, S68 2.09, Cu51 2.33", "S68": "C69 1.84, S67 2.09, Cu52 2.32"}, "bader_charges_e": {"Cu51": 0.09, "Cu52": 0.09, "S67": -0.05, "S68": -0.05, "sum over the atoms from the gas": 0.06}, "work_function_eV": 3.21, "dipole_e_Å": 0.84}}, "vibrations": {"method": "r²SCAN+rVV10, harmonic, with imaginary wavenumbers written as negative", "moving_atoms": "C4H10S2", "zero_point_energy_less_the_reactants_eV": -0.0, "wavenumbers_per_cm": [3100, 3100, 3089, 3089, 3063, 3063, 3017, 3016, 2987, 2985, 1477, 1476, 1472, 1469, 1450, 1447, 1395, 1388, 1267, 1264, 1247, 1242, 1061, 1057, 1033, 1029, 979, 977, 778, 776, 635, 627, 481, 344, 265, 238, 235, 193, 188, 148, 117, 111, 92, 87, 81, 51, 31, 27]}, "positions_Å": "Cu51 2.53 1.42 12.23; Cu52 1.23 3.68 12.23; C65 2.87 -0.65 15.66; C66 1.86 0.48 15.51; S67 2.63 1.82 14.52; S68 1.12 3.26 14.51; C69 1.87 4.61 15.51; C70 0.84 5.72 15.67; H71 3.78 -0.31 16.15; H72 3.13 -1.07 14.69; H73 2.42 -1.45 16.26; H74 0.97 0.15 14.97; H75 1.59 0.92 16.46; H76 2.15 4.17 16.46; H77 2.76 4.95 14.98; H78 -0.06 5.36 16.17; H79 0.57 6.14 14.70; H80 1.28 6.52 16.27"}, "reactions": [{"sort": "scission of its S–S bond", "equation": "Et₂S₂ → C₂H₅S* + C₂H₅S*", "reacting_bonds": {"where_the_path's_search_began": "with the molecule's S brought to a Cu atom bonded to nine Cu, and its S to a Cu atom bonded to nine Cu", "bonds_to_break": ["S67–S68"], "pairs_that_the_search_drew_together": ["S67–Cu49", "S68–Cu54"]}, "outcome": "One saddle was found on the path.", "doubts": ["Some of these results are doubtful; see the notes after them."], "values": [{"quantity": "barrier, from the bound molecule to the highest saddle", "eV": {"r²SCAN+rVV10": 0.13, "optB88-vdW": 0.19, "rev-vdW-DF2": 0.16, "RPBE": 0.27}, "agreement": "The slab's 3 methods with dispersion span 0.06 eV, or 46% of r²SCAN+rVV10's value."}, {"quantity": "energy of the highest saddle, from the reactants apart", "eV": {"r²SCAN+rVV10": -1.31, "optB88-vdW": -1.01, "rev-vdW-DF2": -0.97, "RPBE": 0.56}, "agreement": "The slab's 3 methods with dispersion agree on the sign, and span 0.34 eV, or 26% of r²SCAN+rVV10's value. RPBE, without dispersion, has the opposite sign to r²SCAN+rVV10."}, {"quantity": "reaction energy with all the products on the surface, from the reactants apart", "eV": {"r²SCAN+rVV10": -2.94, "optB88-vdW": -2.33, "rev-vdW-DF2": -2.29, "RPBE": -0.74}, "agreement": "The slab's 3 methods with dispersion agree on the sign, and span 0.65 eV, or 22% of r²SCAN+rVV10's value. RPBE, without dispersion, has the same sign as r²SCAN+rVV10."}], "notes": ["Where two minima follow each other on the path, the saddle between them wasn't located. They can differ in conformation or in bonding.", "In the potential, 5 of the 22 paths that were found reached the product with no saddle."], "states": [{"state": "the path's start", "is": "a minimum", "energy_eV": -1.4, "lengths_Å": {"S67–S68": 2.08, "S67–Cu49": 2.31, "S68–Cu54": 3.62}, "bonded_neighbours_Å": {"Cu49": "S67 2.31, 9 Cu at 2.50 to 2.61", "Cu54": "9 Cu at 2.46 to 2.59", "S67": "C66 1.84, S68 2.08, Cu49 2.31", "S68": "C69 1.84, S67 2.08, Cu50 2.35"}, "bader_charges_e": {"Cu49": 0.08, "Cu54": -0.02, "S67": -0.06, "S68": -0.05, "sum over the atoms from the gas": 0.04}, "work_function_eV": 3.15, "dipole_e_Å": 0.87, "other_bonds_since_the_reactants": "Cu50–S68 formed"}, {"state": "intermediate 1", "is": "a minimum", "energy_eV": -1.37, "lengths_Å": {"S67–S68": 2.11, "S67–Cu49": 2.27, "S68–Cu54": 3.62}, "other_bonds_since_the_reactants": "Cu50–S68 and Cu54–S67 formed"}, {"state": "the saddle", "is": "a saddle", "energy_eV": -1.31, "lengths_Å": {"S67–S68": 2.32, "S67–Cu49": 2.22, "S68–Cu54": 3.6}, "imaginary_wavenumber_per_cm": 192, "bonded_neighbours_Å": {"Cu49": "S67 2.22, 9 Cu at 2.46 to 2.69", "Cu54": "S67 2.29, 9 Cu at 2.46 to 2.69", "S67": "C66 1.86, Cu49 2.22, Cu54 2.29, S68 2.32", "S68": "C69 1.83, S67 2.32, Cu50 2.37"}, "bader_charges_e": {"Cu49": 0.1, "Cu54": 0.08, "S67": -0.21, "S68": -0.14, "sum over the atoms from the gas": -0.2}, "work_function_eV": 3.46, "dipole_e_Å": 0.72, "other_bonds_since_the_reactants": "Cu50–S68 formed"}, {"state": "the path's end", "is": "a minimum", "energy_eV": -2.94, "lengths_Å": {"S67–S68": 4.11, "S67–Cu49": 2.26, "S68–Cu54": 4.32}, "bonded_neighbours_Å": {"Cu49": "S67 2.26, 9 Cu at 2.50 to 2.58", "Cu54": "9 Cu at 2.46 to 2.59", "S67": "C66 1.85, Cu53 2.25, Cu49 2.26", "S68": "C69 1.86, Cu62 2.24, Cu61 2.29, Cu50 2.30"}, "bader_charges_e": {"Cu49": 0.14, "Cu54": 0.03, "S67": -0.43, "S68": -0.47, "sum over the atoms from the gas": -0.76}, "work_function_eV": 3.82, "dipole_e_Å": 0.55, "other_bonds_since_the_reactants": "Cu50–S68, Cu53–S67, Cu61–S68 and Cu62–S68 formed"}], "vibrations_at_its_top": {"method": "r²SCAN+rVV10, harmonic, with imaginary wavenumbers written as negative", "moving_atoms": "C4H10CuS2", "zero_point_energy_less_the_reactants_eV": -0.04, "wavenumbers_per_cm": [3105, 3095, 3090, 3068, 3065, 3050, 3038, 2992, 2980, 2970, 1475, 1473, 1468, 1465, 1442, 1433, 1390, 1388, 1262, 1252, 1246, 1234, 1060, 1050, 1030, 995, 978, 965, 768, 732, 645, 572, 350, 328, 260, 249, 210, 173, 164, 161, 142, 137, 133, 111, 102, 88, 66, 40, 39, 31, -201]}, "positions_Å": {"the saddle": "Cu49 -0.02 5.74 12.15; Cu50 -1.33 8.03 12.25; Cu54 1.33 8.06 12.15; C65 0.58 4.54 15.63; C66 1.31 5.85 15.45; S67 0.72 6.79 13.95; S68 -1.29 7.73 14.60; C69 -0.73 9.30 15.36; C70 -1.90 10.23 15.60; H71 0.75 3.88 14.77; H72 -0.49 4.70 15.73; H73 0.94 4.04 16.53; H74 1.16 6.54 16.28; H75 2.38 5.73 15.27; H76 -0.22 9.04 16.29; H77 0.00 9.75 14.68; H78 -2.64 9.78 16.27; H79 -2.40 10.48 14.66; H80 -1.54 11.16 16.05", "the path's end": "Cu49 0.00 5.79 12.22; Cu50 -1.27 8.03 12.16; Cu53 2.57 5.81 12.23; Cu54 1.25 8.04 12.11; Cu61 -2.50 5.72 12.19; Cu62 -3.85 8.09 12.19; C65 -0.17 4.15 15.61; C66 1.23 4.43 15.10; S67 1.28 5.97 14.07; S68 -2.62 7.27 13.88; C69 -1.79 8.04 15.35; C70 -2.09 9.52 15.47; H71 -0.86 3.96 14.78; H72 -0.56 5.00 16.19; H73 -0.17 3.27 16.26; H74 1.93 4.61 15.92; H75 1.61 3.60 14.51; H76 -2.18 7.48 16.20; H77 -0.72 7.83 15.25; H78 -3.16 9.71 15.51; H79 -1.67 10.07 14.61; H80 -1.63 9.92 16.38"}, "notes_on_the_results": {"doubts": ["In the saddle the molecule comes within 2.8 Å of its periodic image, so the values are those of a crowded layer."]}}, {"sort": "a reaction in which its S–S bond parts", "equation": "Et₂S₂ → C₂H₅S* + C₂H₅S*", "reacting_bonds": {"where_the_path's_search_began": "as in a pose that reacted while it was relaxed", "bonds_to_break": ["S67–S68"], "pairs_that_the_search_drew_together": ["S67–Cu53", "S68–Cu55"]}, "outcome": "One saddle was found on the path.", "values": [{"quantity": "barrier, from the bound molecule to the highest saddle", "eV": {"r²SCAN+rVV10": 0.15, "optB88-vdW": 0.18, "rev-vdW-DF2": 0.16, "RPBE": 0.24}, "agreement": "The slab's 3 methods with dispersion span 0.03 eV, or 20% of r²SCAN+rVV10's value."}, {"quantity": "energy of the highest saddle, from the reactants apart", "eV": {"r²SCAN+rVV10": -1.29, "optB88-vdW": -1.02, "rev-vdW-DF2": -0.97, "RPBE": 0.53}, "agreement": "The slab's 3 methods with dispersion agree on the sign, and span 0.32 eV, or 25% of r²SCAN+rVV10's value. RPBE, without dispersion, has the opposite sign to r²SCAN+rVV10."}, {"quantity": "reaction energy with all the products on the surface, from the reactants apart", "eV": {"r²SCAN+rVV10": -2.94, "optB88-vdW": -2.33, "rev-vdW-DF2": -2.29, "RPBE": -0.74}, "agreement": "The slab's 3 methods with dispersion agree on the sign, and span 0.65 eV, or 22% of r²SCAN+rVV10's value. RPBE, without dispersion, has the same sign as r²SCAN+rVV10."}], "states": [{"state": "the saddle", "is": "a saddle", "energy_eV": -1.29, "lengths_Å": {"S67–S68": 2.27, "S67–Cu53": 2.57, "S68–Cu55": 3.67}, "imaginary_wavenumber_per_cm": 193, "bonded_neighbours_Å": {"Cu53": "9 Cu at 2.49 to 2.57, S67 2.57", "Cu55": "9 Cu at 2.47 to 2.54", "S67": "C66 1.86, Cu49 2.25, Cu53 2.57, Cu54 2.64, S68 2.27", "S68": "C69 1.83, S67 2.27, Cu50 2.32"}, "bader_charges_e": {"Cu53": 0.02, "Cu55": -0.03, "S67": -0.17, "S68": -0.12, "sum over the atoms from the gas": -0.14}, "work_function_eV": 3.39, "dipole_e_Å": 0.75, "other_bonds_since_the_reactants": "Cu49–S67, Cu50–S68 and Cu54–S67 formed"}, {"state": "the path's end", "is": "a minimum", "energy_eV": -2.94, "lengths_Å": {"S67–S68": 4.12, "S67–Cu53": 2.25, "S68–Cu55": 4.29}, "bonded_neighbours_Å": {"Cu53": "S67 2.25, 9 Cu at 2.47 to 2.60", "Cu55": "9 Cu at 2.48 to 2.52", "S67": "C66 1.85, Cu53 2.25, Cu49 2.26", "S68": "C69 1.86, Cu62 2.24, Cu61 2.30, Cu50 2.31"}, "bader_charges_e": {"Cu53": 0.12, "Cu55": -0.04, "S67": -0.43, "S68": -0.47, "sum over the atoms from the gas": -0.77}, "work_function_eV": 3.83, "dipole_e_Å": 0.55, "other_bonds_since_the_reactants": "Cu49–S67, Cu50–S68, Cu61–S68 and Cu62–S68 formed"}]}], "other_sorts_that_were_searched": [{"sort": "scission of one of its C–H bonds", "equation": "Et₂S₂ → C₄H₉S₂* + H*, by C–H scission", "outcome": "The potential ranked it behind those above, so DFT didn't follow it."}], "rates": {"about": "Rates are by transition-state theory, from each named method's energies on r²SCAN+rVV10's structures, with a value for each temperature. The spread is the range of the methods' logarithms. rev-vdW-DF2 and optB88-vdW are close kin, so their agreement shows little. Gases are ideal, with their translation, rigid rotation, symmetry number and spin. Calculated vibrations are r²SCAN+rVV10's harmonic ones, of the whole molecule and of the surface's light atoms that it engages. A small imaginary one counts as real, and any under 50 cm⁻¹ is raised to that. Estimated vibrations come from a rule of ours, which turns a gas's rigid motions into soft vibrations and is fitted to calculated ones, so their prefactors are only typical ones. On 919 calculated states, most of them outside that fit, it misses the free energy's thermal part by 12% on average (about 13-fold in a rate at 280 °C), and by far more with bulky ligands, so it's shifted to match a like calculated state where there is one. Every site is taken to cover 0.2 nm², to match the calculated one, to ignore its neighbours and to trap each molecule that strikes it while it's empty. Desorption follows from that by detailed balance. “At once” marks a constant over kT/h, about 10¹³ s⁻¹, where this theory fails and no spread is given. A reaction's rate is how fast an unreacted site is converted for good, if that were its only reaction. A product can fall back until its by-product leaves, or until a further step uses it up, which is assumed to take a second. Only the time that a site spends unreacted is counted, so a rate can exceed that step's. The rate includes the wait for a molecule, so it can't exceed the collisions, and methods that all reach that limit may still differ on the barrier. Tunnelling, other conformers and a weakly bound molecule's free gliding are left out, so the spread isn't the whole error. These are single steps on an ideal face, and not rates of growth.", "celsius": [150, 250, 350, 450], "gas_pressure_Pa": 10, "log10_collisions_with_a_site_per_second": [4.4, 4.3, 4.3, 4.2], "the_whole_molecule": {"vibrations": "calculated", "entropy_of_adsorption_J_per_mol_K_at_250_C_and_1_bar": -172, "desorption": {"log10_prefactor_per_second_at_250_C": 17.1, "arrhenius_activation_energy_eV_at_250_C": {"r²SCAN+rVV10": 1.35, "rev-vdW-DF2": 1.04, "optB88-vdW": 1.1}, "log10_rate_constant_per_second": {"r²SCAN+rVV10": [1.0, 4.1, 6.2, 7.6], "rev-vdW-DF2": [4.7, 7.1, 8.7, 9.8], "optB88-vdW": [3.9, 6.5, 8.2, 9.4], "spread": [3.7, 3.0, 2.5, 2.2]}}, "log10_share_of_sites_taken_if_it_did_not_react": {"r²SCAN+rVV10": [0.0, -0.2, -1.9, -3.4], "rev-vdW-DF2": [-0.5, -2.8, -4.4, -5.6], "optB88-vdW": [-0.1, -2.2, -3.9, -5.1], "spread": [0.5, 2.6, 2.5, 2.2]}}, "reactions": [{"equation": "Et₂S₂ → C₂H₅S* + C₂H₅S*", "vibrations": "calculated", "over_its_transition_state_from_the_bound_molecule": {"log10_prefactor_per_second_at_250_C": 13.1, "arrhenius_activation_energy_eV_at_250_C": {"r²SCAN+rVV10": 0.11, "rev-vdW-DF2": 0.14, "optB88-vdW": 0.17}, "log10_rate_constant_per_second": {"r²SCAN+rVV10": [11.8, 12.0, 12.2, 12.3], "rev-vdW-DF2": [11.4, 11.7, 12.0, 12.1], "optB88-vdW": [11.0, 11.4, 11.7, 11.9], "spread": [0.8, 0.6, 0.5, 0.4]}}, "log10_reverse_rate_constant_per_second": {"r²SCAN+rVV10": [-6.7, -3.0, -0.5, 1.3], "rev-vdW-DF2": [-3.1, -0.1, 2.0, 3.5], "optB88-vdW": [-3.1, -0.1, 2.0, 3.5], "spread": [3.6, 2.9, 2.5, 2.2]}, "log10_chance_that_a_colliding_molecule_reacts_before_it_leaves": {"r²SCAN+rVV10": [0.0, 0.0, 0.0, 0.0], "rev-vdW-DF2": [0.0, 0.0, 0.0, -1.2], "optB88-vdW": [0.0, 0.0, 0.0, -1.0], "spread": [0.0, 0.0, 0.0, 1.2]}, "log10_rate_per_site_per_second_if_it_were_the_only_reaction": {"r²SCAN+rVV10": [4.4, 4.3, 4.3, 4.2], "rev-vdW-DF2": [4.4, 4.3, 4.3, 3.1], "optB88-vdW": [4.4, 4.3, 4.3, 3.3], "spread": [0.0, 0.0, 0.0, 1.1]}}, {"equation": "Et₂S₂ → C₂H₅S* + C₂H₅S*", "vibrations": "calculated and estimated", "over_its_transition_state_from_the_bound_molecule": {"log10_prefactor_per_second_at_250_C": 13.2, "log10_rate_constant_per_second": {"r²SCAN+rVV10": [11.5, 11.9, 12.1, 12.2], "rev-vdW-DF2": [11.5, 11.8, 12.0, 12.2], "optB88-vdW": [11.2, 11.6, 11.9, 12.0], "spread": [0.3, 0.3, 0.2, 0.2]}}, "log10_rate_per_site_per_second_if_it_were_the_only_reaction": {"r²SCAN+rVV10": [4.4, 4.3, 4.3, 4.2], "rev-vdW-DF2": [4.4, 4.3, 4.3, 3.1], "optB88-vdW": [4.4, 4.3, 4.3, 3.3], "spread": [0.0, 0.0, 0.0, 1.1]}}]}, "notes_on_the_results": {"doubts": ["The bound molecule comes within 2.9 Å of its periodic image, so its energy includes that contact."]}, "run_times": ["placing of the adsorbate's starts, by geometry alone: 4 s on 4 vCPUs (AMD EPYC).", "relaxations with a learned potential, and not DFT, 2 runs (80 atoms): 1 to 36 s each on one shared H100.", "anneals by molecular dynamics, and relaxations with a learned potential, and not DFT, 3 runs (80 atoms): 35 to 74 s each on one shared H100.", "search for poses with the learned potential PET-MAD-S 1.6.0 and D3 (80 atoms): 1,303 s on 16 vCPUs (AMD EPYC).", "r²SCAN+rVV10 relaxation, with the learned potential PET-MAD choosing the steps, 10 runs (64 to 80 atoms): 88 to 1,734 s each on 16 vCPUs (AMD EPYC, Intel Xeon).", "r²SCAN+rVV10 single point, with a search for lower electronic states, 12 runs (64 to 80 atoms): 512 to 2,153 s each on 16 vCPUs (AMD EPYC, Intel Xeon).", "r²SCAN+rVV10 relaxation of a molecule in the DFT code, with the learned potential PET-MAD choosing the steps (16 atoms): 32 s on 8 vCPUs (AMD EPYC).", "r²SCAN+rVV10 single point of a molecule in the DFT code, with a search for lower electronic states (16 atoms): 32 s on 8 vCPUs (AMD EPYC).", "search for the step's paths with the learned potential PET-MAD and D3(BJ), 2 runs (80 atoms): 1,993 to 3,279 s each on 16 vCPUs (AMD EPYC).", "r²SCAN+rVV10 search for saddles and their ends in the DFT code, with the learned potential PET-MAD choosing the steps, 2 runs (80 atoms): 1,799 to 9,806 s each on 32 vCPUs (AMD EPYC, Intel Xeon).", "rev-vdW-DF2 single point of a molecule in the DFT code, with a search for lower electronic states (16 atoms): 74 s on 8 vCPUs (Intel Xeon).", "optB88-vdW single point of a molecule in the DFT code, with a search for lower electronic states (16 atoms): 60 s on 8 vCPUs (Intel Xeon).", "RPBE single point of a molecule in the DFT code, with a search for lower electronic states (16 atoms): 42 s on 8 vCPUs (Intel Xeon).", "rev-vdW-DF2 single point, with a search for lower electronic states, 2 runs (64 to 80 atoms): 217 to 677 s each on 16 vCPUs (AMD EPYC, Intel Xeon).", "optB88-vdW single point, with a search for lower electronic states, 2 runs (64 to 80 atoms): 224 to 370 s each on 16 vCPUs (AMD EPYC).", "RPBE single point, with a search for lower electronic states, 2 runs (64 to 80 atoms): 202 to 236 s each on 16 vCPUs (AMD EPYC).", "rev-vdW-DF2 single points on 3 structures in the DFT code, with a search for lower electronic states, 2 runs (80 atoms): 1,041 to 3,296 s each on 16 vCPUs (AMD EPYC, Intel Xeon).", "optB88-vdW single points on 3 structures in the DFT code, with a search for lower electronic states, 2 runs (80 atoms): 3,058 to 3,277 s each on 16 vCPUs (Intel Xeon).", "RPBE single points on 3 structures in the DFT code, with a search for lower electronic states, 2 runs (80 atoms): 891 to 3,774 s each on 16 vCPUs (AMD EPYC, Intel Xeon).", "r²SCAN+rVV10 force constants by finite differences in the DFT code, 9 runs (64 to 80 atoms): 291 to 9,566 s each on 16 vCPUs (AMD EPYC, Intel Xeon).", "r²SCAN+rVV10 force constants by finite differences in the DFT code (16 atoms): 843 s on 8 vCPUs (Intel Xeon)."]}